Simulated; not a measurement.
{"formula": "CsGdO2", "space_group": "P6_3/mmc", "property": "effective masses", "method": {"name": "r²SCAN without spin–orbit coupling or phonons, as the bare bands' conductivity masses, averaged over each edge's carriers at 300 K", "program": "The DFT code and BoltzTraP2 26.3.1", "known_error": "We have no test on magnets or on bands as narrow as its holes', whose masses depend strongly on the functional, and whose real carriers often hop as small polarons."}, "notes": ["A carrier's mass is the harmonic mean over directions.", "The distance to the next band is the least at one k-point, among the states within 0.1 eV of the edge.", "The masses are averaged over magnetic domains.", "Spin–orbit coupling on its heavy atoms can change the masses markedly.", "The moments are held in their order, which a real crystal may have lost at 300 K. Another order, even of nearly the same energy, can halve or double a heavy mass.", "The remaining notes are on the crystal's structure and ground state.", "The gap in r²SCAN is typically 20 to 30% too narrow, by our tests.", "r²SCAN can choose the wrong magnetic order, or give one to a crystal that really has none."], "structure": {"cell": {"a": 3.589, "c": 13.691}, "sites": [["Cs", "2c", "1/3", "2/3", 0.25], ["Gd", "2a", 0, 0, 0], ["O", "4f", "1/3", "2/3", 0.5834]], "relaxed_in": "r²SCAN", "starting_structure": "a calculated one from the Materials Project"}, "values": {"electron_mass_mₑ": 0.51, "electron_masses_by_direction_mₑ": {"in the ab plane": 0.43, "along c": 0.77}, "electron_density_of_states_mass_mₑ": 1.2, "effective_density_of_conduction_states_at_300_K_per_cm3": 3.3e+19, "distance_to_the_next_conduction_band_of_its_spin_eV": 0.0, "hole_mass_mₑ": 7.2, "hole_masses_by_direction_mₑ": {"in the ab plane": 8.9, "along c": 5.1}, "hole_density_of_states_mass_mₑ": 6.8, "effective_density_of_valence_states_at_300_K_per_cm3": 4.4e+20, "distance_to_the_next_valence_band_of_its_spin_eV": 0.0}, "ground_state": {"method": "r²SCAN", "program": "dft", "energy_above_hull_meV_per_atom": 0, "magnetic_order": "antiferromagnetic"}, "notes_on_the_results": {"notes": ["The magnetic cell is twice as large as the crystal's primitive cell. That folds the bands, so the next band can be the same one, brought from another wavevector."]}, "run_times": {"this_property": ["r²SCAN single point with band energies, 6 runs (16 atoms, 162 k-points, spin-polarised): from 37 s (bands at 45 k-points) to 1.7 min (bands at 191 k-points) on 16 vCPUs (Intel Xeon), summing to 7.0 min.", "BoltzTraP2, band interpolation and Boltzmann transport (16 atoms, 24 bands, 710 irreducible k-points): 24 s on 4 vCPUs (AMD EPYC).", "Together these used 1.9 vCPU-hours."]}}